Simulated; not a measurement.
{"formula": "BaMg12", "space_group": "I4/mmm", "property": "surface energy and work function", "of": {"face": "(1 1 0)", "terminations": ["BaMg2, with 2 Mg at 1.66 Å beneath it as cut", "2 Mg, with 2 Mg at 1.00 Å and 2 Mg at 2.07 Å beneath it as cut"]}, "method": {"name": "r²SCAN on a slab", "program": "dft", "known_error": "In our r²SCAN tests, work functions were 0.2 eV too low on average and up to 0.7 (37 faces of 16 crystals), and five elements' mean surface energies within 21% of measurement; compounds' are untested."}, "notes": ["The surface stress is rough: in our test on one face of a metal, it went from 0.8 to 1.9 N/m with the mesh and the thickness.", "The cut breaks 22.5 Mg–Mg (3.05 to 3.33 Å) and 18.0 Ba–Mg (3.77 to 4.02 Å) bonds per nm², for the two new faces together.", "The slab's two sides differ, so its energy and stress are their means, and any pair of numbers is in the order of the terminations.", "The slab is bare and stoichiometric. A learned potential (PET-OMat) chose its cut and starting positions, from which r²SCAN relaxed it, with its middle held. A reconstruction may have been missed, and no other thickness was tried."], "structure": {"cell": {"a": 10.571, "c": 5.941}, "sites": [["Ba", "2a", 0, 0, 0], ["Mg", "8f", 0.25, 0.25, 0.25], ["Mg", "8i", 0.3567, 0, 0], ["Mg", "8j", 0.2773, 0.5, 0]], "relaxed_in": "r²SCAN", "starting_structure": "a calculated one from the Open Quantum Materials Database", "slab": {"atoms": 26, "thickness_A": 14.9, "surface_cell": {"a": 5.94, "b": 8.04, "gamma": 68.3}}}, "values": {"mean_surface_energy_J_per_m2": 0.74, "work_function_eV": [2.92, 3.53], "mean_tensile_surface_stress_averaged_over_directions_N_per_m": 0.5, "outer_atoms_move_out_from_slab_middle_A": [{"Ba": 0.04, "Mg": -0.01}, {"Mg": -0.14}]}, "ground_state": {"method": "r²SCAN", "program": "dft", "energy_above_hull_meV_per_atom": 10, "magnetic_order": "none"}, "notes_on_the_results": {"notes": ["Another cut of this face gives 0.81 J/m²."]}, "run_times": {"this_property": ["The learned potential PET-OMat, first guess at the structure, which DFT may not use (13 atoms): 10 s on 4 vCPUs (AMD EPYC).", "The learned potential PET-OMat, screening and relaxations of candidate slabs, 3 runs (at most 112 atoms): from 50 s (1 face) to 3.0 min (12 faces) on 16 vCPUs, summing to 5.4 min.", "r²SCAN relaxation in a fixed cell, 6 runs (cell with vacuum): from 24 s (26 atoms, 28 k-points, 4 steps) to 2.2 min (52 atoms, 14 k-points, 4 steps) on 16 vCPUs, summing to 7.1 min.", "r²SCAN single point, 11 runs: from 21 s (13 atoms, 637 k-points) to 1.9 min (52 atoms, 40 k-points, cell with vacuum) on 16 vCPUs, summing to 8.7 min.", "Together these used 5.7 vCPU-hours.", "These runs were for 6 cuts of its faces together."]}}